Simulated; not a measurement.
{"what": "the Hf 4f XPS line, atom by atom", "series": ["the Hf 4f line in this stack, by the atom's bonds and depth, with typical atoms of the commonest and the most unlike bondings"], "stack": "amorphous HfO₂ between TaN(001) electrodes with 4.8 more O per nm²", "model": "The clean cell has 313 atoms and an area of 126 Å², with sides of 11.2 and 11.2 Å. It repeats the electrode and the oxide with no vacuum, so it's a shorted capacitor with two interfaces, whose outer planes of metal are 19.8 Å apart. The electrode is 5 atomic planes of stoichiometric rock-salt TaN(001). It has r²SCAN's lattice. The oxide has 6 O atoms beyond its formula for each interface. So thin a glass lies partly in layers along the electrodes. The learned potential PET-MAD melted the oxide and cooled it over 19 ps to its bulk's density, with springs that kept the electrode whole and the layers from mixing. r²SCAN took the lowest of 3 such stacks, tried 14 local disturbances on it (none of the last round lowered it by over 0.06 eV), and relaxed its atoms and period. It is one model, and a real interface has many structures. A barrier comes from a straight line through the oxide's inner potentials, extended towards the metal, though in a glass they can bend. ", "method": "XPS binding energies by ΔSCF in VASP 6.6.1, with plane waves to 420 eV and PAW potentials, in the meta-GGA r²SCAN, the meta-GGA LAK and the GGA PBEsol, each self-consistent. A binding energy is the total energy with one core electron taken from one atom, less the ground state's, with the atoms held. The valence electrons relax about the hole. The hole is spherical and has no spin, and the other core electrons are frozen, so there are no multiplets, spin–orbit splittings, satellites or widths. The structures were relaxed beforehand in our DFT code's r²SCAN. The runs have the one k-point (¼, ¼, 0), 0.2 eV of Gaussian smearing and no spin. The electron goes to the Fermi level, so the cell stays neutral. The hole's periodic images are removed by this study's own model of a Gaussian charge between grounded plates, with the oxide's calculated optical permittivity. The metal's electrons screen the hole, partly on its own atom, whose gain is counted in the bands within about 1 eV of the Fermi level. Holes are made only in the metal and within about 5.5 Å of it, since in so small a cell a further one and its images can pull the oxide's conduction band down to the Fermi level. The PAW files are Hf_sv_GW, N, O and Ta_sv_GW. Where mixing didn't settle, a run went on by direct minimisation, and any error from FEXCP is that first try's.", "known_errors": "Against measurements, this study's HSE06 values (r²SCAN's at metals) were off on average by 0.32 eV (28.4%) in 55 shifts of atoms at interfaces or defects (with the right sign in 50 of the 51 of 0.3 eV or more), 0.33 eV (12.1%) in 16 shifts between layers (with the right sign in 16 of the 16 of 0.3 eV or more) and 0.42 eV (42% of a typical shift of 1 eV) in 38 lines counted from another element's or from a metal's Fermi level. Our marks are 25% with nine right signs in ten for each of the first two groups, and 0.5 eV for the third. By those, the first misses. Without GeO₂'s values, whose miss led us to change Ge's PAW file, the first group was 0.29 eV (26.6%) off, and the first misses. 49 more measured values have no calculated one. A measured peak's assignment to a bonding is itself often inferred, and some were measured on another shell, as Ga's and Ge's 3d. As a test of the frozen core, HSE06's shifts between gas molecules were set against all-electron ΔSCF in PySCF: Hf 4f was, on average over 3 shifts, 0.29 eV (21%) too large. The oxide's binding energies include this model's interface dipole, and are probably too high: against 18 measurements, such stacks' barriers for electrons in our DFT code's HSE06 were 0.8 eV off on average (25%) with oxidised interfaces and 1.3 eV (42%) with stoichiometric ones, mostly too low. In r²SCAN, in two stacks on Ru, a 4 × 4 mesh of k-points lowered the metal's line by 0.12 to 0.13 eV, which can be most of a metal atom's shift, and six of the oxide's by up to 0.06 eV (6% of a shift of 1 eV). In four stacks, twice the area moved eight of the oxide's lines by −0.07 to +0.12 eV. It raised most those whose hole draws part of an electron into the oxide, as happens where the barrier is low. ", "notes": ["No value is given where the hole and its periodic images pull an empty level of the oxide down to the Fermi level, and so draw electrons from the metal, which sudden photoemission need not do. That is so in r²SCAN, LAK and PBEsol for Hf223, Hf252, Hf275, Hf173, Hf245 and Hf163.", "A hole within 3.5 Å of the metal can take much of an electron from it. Its value is then that of this well-screened state, which lies up to about 1 eV under the poorly screened one, may hold only part of the line's intensity, and doesn't count in a mean line. That is so in r²SCAN, LAK and PBEsol for Hf292 and Hf208."], "conventions": "A shift is positive where the binding energy is higher, and counts from a layer's mean line in the clean stack: Hf 4f from that of the amorphous HfO₂. A mean line is that of the layer's regular inner atoms, with their mean initial state and the mean screening of up to three of them. In the oxide they are those 3 to 5.5 Å from the metal, which screens them more than it would a thick film, and so unevenly that this zero is uncertain by a few tenths of an eV. A shift's initial-state part is that of the core's Kohn–Sham level in the ground state, and its final-state part is the rest, which comes from how the hole is screened. Each binding energy is calculated as a difference from the same line in a gas. A shift uses no measured value. Bader charges are our DFT code's, in r²SCAN, without the hole. Atoms keep their numbers in the clean stack. A depth counts from the plane that divides two layers, which an interface's own atoms can lie on either side of.", "mean_lines": [{"line": "Hf 4f", "layer": "amorphous HfO₂", "inner_atoms": 18, "of_which_a_hole_counts_in_the_mean": 0, "shift_eV": "the zero", "standard_deviation_of_their_initial_state_shifts_in_PBEsol_eV": 0.24}], "atoms_with_a_hole": [{"atom": "Hf292", "place": "2.6 Å into the amorphous HfO₂ from the electrode's outer plane at interface 1", "bonds_angstrom": {"O217": 2.015, "O162": 2.044, "O236": 2.073, "O304": 2.087, "N113": 2.291, "O159": 2.557}, "bader_charge": 2.69, "Hf 4f binding energy from the Fermi level, less that of gaseous HfF₄ from the vacuum, eV": {"r²SCAN": -8.19, "LAK": -8.04, "PBEsol": -8.18}, "its_gain_of_electrons_with_the_hole_in_r²SCAN": 0.45}, {"atom": "Hf173", "place": "3.5 Å into the amorphous HfO₂ from the electrode's outer plane at interface 1", "bonds_angstrom": {"O243": 2.019, "O176": 2.123, "O198": 2.135, "O217": 2.212, "O236": 2.224, "O183": 2.279, "O138": 2.3, "O197": 2.478}, "bader_charge": 2.75}, {"atom": "Hf223", "place": "3.6 Å into the amorphous HfO₂ from the electrode's outer plane at interface 1", "bonds_angstrom": {"O170": 2.006, "O198": 2.01, "O145": 2.022, "O254": 2.038, "O265": 2.15}, "bader_charge": 2.68}, {"atom": "Hf245", "place": "3.8 Å into the amorphous HfO₂ from the electrode's outer plane at interface 1", "bonds_angstrom": {"O197": 2.009, "O142": 2.028, "O182": 2.039, "O175": 2.163, "O303": 2.185, "O176": 2.198}, "bader_charge": 2.7}, {"atom": "Hf163", "place": "5.3 Å into the amorphous HfO₂ from the electrode's outer plane at interface 1", "bonds_angstrom": {"O169": 1.918, "O271": 1.983, "O238": 2.034, "O228": 2.046, "O170": 2.096, "O212": 2.728}, "bader_charge": 2.67}, {"atom": "Hf275", "place": "5.3 Å into the amorphous HfO₂ from the electrode's outer plane at interface 2", "bonds_angstrom": {"O136": 2.095, "O278": 2.101, "O132": 2.124, "O284": 2.146, "O237": 2.161, "O202": 2.235, "O313": 2.277, "O139": 2.351}, "bader_charge": 2.66}, {"atom": "Hf252", "place": "4.9 Å into the amorphous HfO₂ from the electrode's outer plane at interface 2", "bonds_angstrom": {"O137": 2.004, "O210": 2.047, "O280": 2.065, "O202": 2.101, "O278": 2.225, "O284": 2.242, "O261": 2.441}, "bader_charge": 2.69}, {"atom": "Hf208", "place": "2.5 Å into the amorphous HfO₂ from the electrode's outer plane at interface 2", "bonds_angstrom": {"O177": 2.039, "O289": 2.111, "O160": 2.189, "O210": 2.217, "O308": 2.247, "O248": 2.297, "N7": 2.361, "O205": 2.384}, "bader_charge": 2.7, "Hf 4f binding energy from the Fermi level, less that of gaseous HfF₄ from the vacuum, eV": {"r²SCAN": -8.23, "LAK": -8.06, "PBEsol": -8.25}, "its_gain_of_electrons_with_the_hole_in_r²SCAN": 0.42}, {"atom": "Hf178", "place": "2.4 Å into the amorphous HfO₂ from the electrode's outer plane at interface 2", "bonds_angstrom": {"O137": 2.064, "O312": 2.07, "O308": 2.081, "O261": 2.126, "O232": 2.133, "N8": 2.233, "O248": 2.328}, "bader_charge": 2.67, "Hf 4f binding energy from the Fermi level, less that of gaseous HfF₄ from the vacuum, eV": {"r²SCAN": -8.59, "LAK": -8.4, "PBEsol": -8.6}, "its_gain_of_electrons_with_the_hole_in_r²SCAN": 0.29}], "PBEsol's initial-state shifts of all the Hf atoms, with no hole": [{"layer": "amorphous HfO₂", "bonded_to": "five O and one N", "atoms": 1, "mean_eV": 0.19}, {"layer": "amorphous HfO₂", "bonded_to": "six O and one N", "atoms": 2, "mean_eV": -0.19, "range_eV": [-0.41, 0.03]}, {"layer": "amorphous HfO₂", "bonded_to": "seven O and one N", "atoms": 2, "mean_eV": -0.01, "range_eV": [-0.12, 0.1]}, {"layer": "amorphous HfO₂", "bonded_to": "five O", "atoms": 2, "mean_eV": 0.23, "range_eV": [0.21, 0.25]}, {"layer": "amorphous HfO₂", "bonded_to": "six O", "atoms": 16, "mean_eV": 0.03, "range_eV": [-0.7, 0.31]}, {"layer": "amorphous HfO₂", "bonded_to": "seven O", "atoms": 27, "mean_eV": 0.07, "range_eV": [-0.26, 0.5]}, {"layer": "amorphous HfO₂", "bonded_to": "eight O", "atoms": 7, "mean_eV": -0.02, "range_eV": [-0.33, 0.3]}], "median minutes for one hole on 32 CPUs, with each functional starting from the last one's orbitals": {"PBEsol": 21.8, "r²SCAN": 14.1, "LAK": 18.4}, "run_times": ["single points of the ground state in VASP, in PBEsol, then r²SCAN, then LAK (313 atoms): 2,441 s on 32 vCPUs (AMD EPYC).", "single points with a core hole in VASP, in PBEsol, then r²SCAN, then LAK, 9 runs (313 atoms): 2,388 to 7,092 s each on 32 vCPUs (AMD EPYC, Intel Xeon)."]}